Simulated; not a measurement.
{"formula": "Cs2ReO3Cl3", "space_group": "Pnma", "property": "surface energy and band edges", "of": {"face": "(1 0 1)", "termination": "O, with ReO2 at 1.72 Å beneath it as cut"}, "method": {"name": "r²SCAN+rVV10 on a slab", "program": "dft"}, "notes": ["The cut isn't flat, but goes round some atoms.", "The cut breaks 12.5 Cs–O (3.06 to 3.48 Å) and 7.1 Cs–Cl (3.52 to 3.80 Å) bonds per nm², for the two new faces together.", "The slab is bare and stoichiometric. A learned potential (PET-OMat) chose its cut and starting positions, from which r²SCAN+rVV10 relaxed it, with its middle held.", "The values leave out spin–orbit coupling.", "The remaining notes are on the crystal's structure and ground state.", "The gap in r²SCAN+rVV10 is typically 20 to 30% too narrow, by our tests."], "caution": "Some of these results are doubtful; see the notes after them.", "structure": {"cell": {"a": 10.477, "b": 6.896, "c": 12.474}, "sites": [["Cs", "4c", 0.0365, 0.25, 0.1783], ["Cs", "4c", 0.3406, 0.25, 0.9086], ["Re", "4c", 0.3136, 0.25, 0.5658], ["O", "4c", 0.4174, 0.25, 0.6723], ["O", "8d", 0.1356, 0.5541, 0.9915], ["Cl", "4c", 0.118, 0.25, 0.4447], ["Cl", "8d", 0.1767, 0.0164, 0.6691]], "relaxed_in": "r²SCAN+rVV10", "starting_structure": "a calculated one from the Materials Project", "slab": {"atoms": 72, "thickness_A": 16.0, "surface_cell": {"a": 6.9, "b": 16.29, "gamma": 90.0}}}, "values": {"surface_energy_J_per_m2": null, "ionisation_energy_eV": null, "electron_affinity_eV": null}, "ground_state": {"method": "r²SCAN+rVV10", "program": "dft", "energy_above_hull_meV_per_atom": 0, "magnetic_order": "none"}, "notes_on_the_results": {"notes": ["More than 3.5 Å below the face, neighbouring atoms move 0.5 Å against each other as the slab relaxes, so it may no longer be a piece of this crystal. So its figures are unreliable, and none is given as a value."], "on_the_method": {"known_error": "None applies, since it gives no value."}}, "run_times": {"this_property": ["The learned potential PET-OMat, first guess at the structure, which DFT may not use (36 atoms): 15 s on 4 vCPUs (AMD EPYC).", "The learned potential PET-OMat, screening and relaxations of candidate slabs, 4 runs: from 1.9 min (at most 128 atoms, 1 face) to 14 min (at most 128 atoms, 13 faces) on 16 vCPUs, summing to 23 min.", "r²SCAN+rVV10 relaxation in a fixed cell, 7 runs (cell with vacuum): from 26 s (36 atoms, 6 k-points, 7 steps) to 66 s (72 atoms, 6 k-points, 7 steps) on 16 vCPUs (AMD EPYC), summing to 5.2 min.", "r²SCAN+rVV10 single point, 10 runs: from 8 s (36 atoms, 18 k-points) to 45 s (72 atoms, 2 k-points, cell with vacuum) on 16 vCPUs, summing to 4.2 min.", "r²SCAN+rVV10 single point, 3 runs (36 atoms): from 20 s (12 k-points) to 26 s (4 k-points, cell with vacuum) on 4 vCPUs (AMD EPYC), summing to 66 s.", "r²SCAN+rVV10 single point with band energies, 5 runs: from 9 s (36 atoms, 18 k-points, bands at 1 k-point) to 1.8 min (108 atoms, 6 k-points, bands at 14 k-points, cell with vacuum) on 16 vCPUs, summing to 4.9 min.", "HSE06 single point with band energies (36 atoms, 12 k-points, bands at 4 k-points): 39 s on 32 vCPUs (Intel Xeon).", "HSE06 single point, 3 runs (cell with vacuum): from 28 s (36 atoms, 2 k-points) to 86 s (36 atoms, 4 k-points) on 16 vCPUs, summing to 3.0 min.", "Together these used 11 vCPU-hours.", "These runs were for 4 cuts of its faces together."]}}